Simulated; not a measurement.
{"formula": "ScZr5P6", "space_group": "C2/m", "property": "electric field gradients and quadrupole couplings", "method": {"name": "r²SCAN", "program": "dft", "known_error": "In our tests on 74 crystals, 83 quadrupole couplings of various elements lay typically 10% from the measured ones, and within 25% four times in five, though small ones can be far off."}, "notes": ["The gradients are for atoms at rest. Vzz is the tensor's principal value of largest size. A coupling is the size of eQVzz/h, for the isotope's tabulated quadrupole moment Q (Stone, IAEA, INDC(NDS)-0833, 2021). A site's number counts its element's sites in the structure's order."], "caution": "Some of these results are doubtful; see the notes after them.", "values": {"sites": {"Sc": {"Vzz_1e21_V_per_m2": -0.14, "asymmetry": 0.05, "Vzz_axis": "towards a neighbouring P", "isotope": "45Sc", "quadrupole_coupling_size_MHz": 0.733, "highest_NQR_line_MHz": 0.157}, "Zr1": {"Vzz_1e21_V_per_m2": 0.65, "asymmetry": 0.48, "isotope": "91Zr", "quadrupole_coupling_size_MHz": 2.76, "highest_NQR_line_MHz": 0.795}, "Zr2": {"Vzz_1e21_V_per_m2": 0.54, "asymmetry": 0.03, "isotope": "91Zr", "quadrupole_coupling_size_MHz": 2.28, "highest_NQR_line_MHz": 0.683}, "Zr3": {"Vzz_1e21_V_per_m2": -0.4, "asymmetry": 0.98, "isotope": "91Zr", "quadrupole_coupling_size_MHz": 1.68, "highest_NQR_line_MHz": 0.447}, "P1": {"Vzz_1e21_V_per_m2": -0.1, "asymmetry": 0.26}, "P2": {"Vzz_1e21_V_per_m2": -0.07, "asymmetry": 0.07}}}, "structure": {"cell": {"a": 6.481, "b": 11.227, "c": 6.48, "beta": 109.46}, "sites": [["Sc", "2a", 0, 0, 0], ["Zr", "2d", 0, 0.5, 0.5], ["Zr", "4g", 0, 0.3333, 0], ["Zr", "4h", 0, 0.1657, 0.5], ["P", "4i", 0.249, 0, 0.7522], ["P", "8j", 0.2492, 0.1659, 0.2499]], "relaxed_in": "r²SCAN", "starting_structure": "a calculated one from the Alexandria database"}, "ground_state": {"method": "r²SCAN", "program": "dft", "energy_above_hull_meV_per_atom": 28, "magnetic_order": "none"}, "notes_on_the_results": {"notes": ["At Sc, a coarser mesh of k-points changes the gradient by 9%.", "At Zr1, Zr2, Zr3, P1 and P2, a coarser mesh of k-points may change the gradient by up to a quarter, or by 0.04 × 10²¹ V/m² where it is small.", "Where the asymmetry is near 1, Vzz's sign and axis say little."]}, "run_times": {"this_property": ["r²SCAN single point with electric field gradients, 2 runs (12 atoms): 13 s (8×8×8 k-mesh) and 17 s (840 k-points) on 16 vCPUs (AMD EPYC)."]}}